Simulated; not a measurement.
{"material": "amorphous B₈₀H₂₀ at 1.394 g/cm³", "family": "covalent amorphous films", "design": {"base": "B", "second": "H", "second_percent": 20, "third": null, "third_percent": 0, "fourth": null, "fourth_percent": 0, "packing": 63}, "method": "VASP, version 6.6.1. Learned potentials (NEP89, and with Si also a NEP fitted to PBEsol) cool six melts of 100 to 155 atoms at the design's density, with springs that keep H₂, N₂ and O₂ from forming, and with Si also keep O from bonding to C or H. Each melt is cooled at four rates, and PET-MAD anneals the lowest in energy of those with no crystallites or stacked layers, so a design can end amorphous only because it was cooled faster. r²SCAN+rVV10 (PAW, one k-point) relaxes each glass's atoms at 0 K, and gives its stresses under strains of 1.5%, in which the potential proposes how the ions follow. Directions in which it slides are pinned, which can raise a modulus and lower κ, and a cell over 1.6 times as stiff as the median is left out. On four cells, r²SCAN gives the spectrum of independent electrons, whose empty bands are raised by HSE06's shift, and a finite field gives ε∞ and the Born charges, for κ. Where those miss their sum rule by over 0.015 e an atom the field is run again, and one that stays over 0.1 is left out. The index is from that ε∞, with the spectrum's dispersion. A cell has no ε∞ where its r²SCAN gap at the field's one k-point is under 0.25 eV, or where ε∞ differs by over 1.4 times between axes, is over 20, or lies far above its own spectrum's sum. Each cell's numbers of atoms are rounded so that it has an even number of electrons. The random starts are fixed, so a design always gives the same cells, and designs a point or two apart often share some.", "check_against_measurements": {"summary": "Against measurements on deposited films, at their measured densities, this method's mean error, and its root-mean-square error in a change, were: Young's modulus 15% high and 31% (9 cases, and 4 with no value); index 31% high and 76% (10 cases, and 7 with no value); dielectric constant κ 4% low and 23% (13 cases, and 1 with no value). Over amorphous materials of all sorts, they were 1% high and 2% for 50 bond lengths, and 1% high and 13% for 53 coordination numbers. The index did no better than predicting no change. No formation energy or thermal conductivity was compared.", "properties": {"Young's modulus": {"bar": "missed, with an error in a change of 31%, against a bar of 22% and 143% for predicting no change", "least_change_taken_as_resolved": "37%"}, "dielectric constant κ": {"bar": "missed, with an error in a change of 23%, against a bar of 15% and 40% for predicting no change", "least_change_taken_as_resolved": "27%"}, "mean bond length": {"bar": "missed, with an error in a change of 2.7% among films, against a bar of 2% and 22% for predicting no change", "least_change_taken_as_resolved": "4%"}, "mean coordination number": {"bar": "missed, with an error in a change of 13% (15% among films), against a bar of 10% and 69% for predicting no change", "least_change_taken_as_resolved": "17%"}}, "failed": {"refractive index": "an error in a change of 76%, against a bar of 3.5% and 18% for predicting no change"}}, "no_result": "Too few cells gave a relaxed glass. At this density 5 of the 6 melts ended with a large hole, or with no network that runs through the cell in all three directions, and are left out.", "run_times": ["melt and quenches on learned NEPs in LAMMPS, and an anneal on PET-MAD-S 1.6, 6 runs (114 to 116 atoms): 4,073 to 4,847 s each on 4 vCPUs (AMD EPYC).", "r²SCAN+rVV10 relaxation in VASP (114 atoms): 572 s on 16 vCPUs (Intel Xeon).", "r²SCAN+rVV10 elastic constants in VASP (114 atoms): 737 s on 16 vCPUs (AMD EPYC)."]}